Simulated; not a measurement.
{"formula": "Ca4IrPd", "space_group": "C2/c", "property": "electric field gradients and quadrupole couplings", "method": {"name": "r²SCAN", "program": "our DFT code", "known_error": "These runs use's own PAW data, which differ from the ground state's."}, "notes": ["The gradients are for atoms at rest. Vzz is the tensor's principal value of largest size. A coupling is the size of eQVzz/h, for the isotope's tabulated quadrupole moment Q (Stone, IAEA, INDC(NDS)-0833, 2021). A site's number counts its element's sites in the structure's order.", "Spin–orbit coupling is left out, which can move the gradients at and beside Ir. In our tests it moved some heavy elements' by next to nothing, and Bi's in Bi₂Se₃ by over half."], "caution": "Some of these results are doubtful; see the notes after them.", "values": {"sites": {"Ca1": {"Vzz_1e21_V_per_m2": -2.1, "asymmetry": 0.41, "isotope": "43Ca", "quadrupole_coupling_size_MHz": 2.07, "highest_NQR_line_MHz": 0.435}, "Ca2": {"Vzz_1e21_V_per_m2": -2.75, "asymmetry": 0.65, "isotope": "43Ca", "quadrupole_coupling_size_MHz": 2.71, "highest_NQR_line_MHz": 0.555}, "Ir": {"Vzz_1e21_V_per_m2": -32.1, "asymmetry": 0.23, "Vzz_axis": "along c (towards a neighbouring Ir)", "isotope": "191Ir", "quadrupole_coupling_size_MHz": 633, "highest_NQR_line_MHz": 319}, "Pd": {"Vzz_1e21_V_per_m2": 4.12, "asymmetry": 0.75, "isotope": "105Pd", "quadrupole_coupling_size_MHz": 65.7, "highest_NQR_line_MHz": 18.1}}}, "structure": {"cell": {"a": 9.165, "b": 13.411, "c": 6.336, "beta": 122.87}, "sites": [["Ca", "8f", 0.1227, 0.173, 0.0914], ["Ca", "8f", 0.2031, 0.44, 0.2705], ["Ir", "4e", 0, 0.0019, 0.25], ["Pd", "4e", 0, 0.638, 0.25]], "relaxed_in": "r²SCAN", "starting_structure": "a calculated one from the Alexandria database"}, "ground_state": {"method": "r²SCAN", "program": "our DFT code", "energy_above_hull_meV_per_atom": 5, "magnetic_order": "none"}, "notes_on_the_results": {"notes": ["By Löwdin's projections in our DFT code, Ir's d orbitals hold 8.35 electrons, and dxy + dx²−y² − (dxz + dyz)/2 − dz² is +0.13, with z along the axis of Vzz. These counts move charge from anions to cations, so they compare only between sites with like neighbours, and to about 0.03 electron. A positive imbalance makes Vzz more positive, but uneven p orbitals, which aren't counted, often outweigh it.", "The gradient at Pd is what is left of large parts that cancel. In our repeats of gradients over 0.3 × 10²¹ V/m² that passed our other checks, our DFT code's and VASP's sizes differed by over a quarter at 3 of 36 sites of Pd.", "The gradient at Ir is less sure than the known error says.", "At Ca1, Ca2 and Pd, a coarser mesh of k-points may change the gradient by up to a quarter, or by 0.04 × 10²¹ V/m² where it is small."]}, "run_times": {"this_property": ["Our DFT code, r²SCAN single point with electric field gradients (12 atoms, 588 k-points): 4.6 min on 4 vCPUs (Intel Xeon).", "Our DFT code, r²SCAN single point with electric field gradients on a coarser k-mesh as a check (12 atoms, 288 k-points): 2.0 min on 4 vCPUs (Intel Xeon).", "Our DFT code, r²SCAN single point (12 atoms, 288 k-points): 19 s on 16 vCPUs (AMD EPYC).", "Together these used 32 vCPU-minutes."]}}